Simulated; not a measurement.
{"formula": "Mg2Co3Sn", "space_group": "P6_3/mmc", "property": "relaxed structure and formation energy", "method": {"name": "r²SCAN", "program": "dft", "known_error": "On magnetic metals in our tests, it missed measured formation enthalpies by 0.08 eV per atom and volumes by 2% on average. Its competing phases and elements may have used any of our builds. Put on one zero, their energies agreed within 0.13 meV per atom in nine of ten, but about one magnetic run in fifty ended in another state."}, "notes": ["A learned potential took the relaxation's first steps, and DFT finished it. No distortion of lower symmetry was looked for, except any that an order of spins or orbitals brings, so the crystal may be unstable against one.", "The values with spin–orbit coupling rest on a further run, with no atom moved and the spins started along c. All the others leave it out.", "The hull is built from a list of measured and predicted phases of these elements, in the same method. Most of those were relaxed by a learned potential and then loosely by DFT, which in a few left the potential's cell as it was.", "In our tests the cohesive energies of 22 transition metals missed by 0.4 eV per atom on average, and a compound carries its elements' errors in proportion.", "The states at the Fermi level are averaged over about 0.1 eV.", "The formation energy is relative to hcp Mg, ferromagnetic fcc Co (lower in r²SCAN than its usual form) and grey Sn.", "Our list of phases has no other structure of this formula, so none was compared.", "r²SCAN puts the magnetic metals Cr, Fe and Co too low in energy beside many of their compounds, so one that has been made can seem unstable, most of all where that element is among its competing phases. In our tests, the formation energies of CoSb, Co₂P, Zr₂Co, HfCo₂, FeGe, FeSi and Cr₃Si lay about 0.1 to 0.2 eV per atom above measured ones, but those of Pt's alloys with Cr or Fe (CrPt₃, FePt, FePt₃ and Fe₃Pt) lay about as far below. r²SCAN puts grey tin, the reference for Sn, about 0.1 eV per atom too far below white tin, the metal (against the real difference in Mehl et al., arXiv:2010.07168). So a metal's formation energy can be about 0.1 eV too high for each Sn atom, as our fit to measured intermetallics also finds, with a wide scatter. That changes its energy above the hull only where elemental Sn is a competing phase.", "r²SCAN can give a metal moments that are too large, or that the real one lacks, and can choose the wrong order."], "caution": "Some of these results are doubtful; see the notes after them.", "values": {"formation_energy_eV_per_atom": -0.012, "energy_above_hull_meV_per_atom": 118, "cohesive_energy_eV_per_atom": 3.49, "band_gap_eV": 0.0, "states_at_fermi_level_per_eV_per_atom": 0.44, "unenhanced_sommerfeld_coefficient_mJ_per_K2_per_mol_of_atoms": 1.03, "density_g_per_cm3": 6.22, "volume_Å3_per_atom": 15.31, "magnetic_order": "ferromagnetic", "kind_of_order_is_decided_in_this_method": false, "net_moment_μB_per_formula_unit": 4.61, "formation_energy_with_spin_orbit_eV_per_atom": -0.013, "band_gap_with_spin_orbit_eV": 0.0, "states_at_fermi_level_with_spin_orbit_per_eV_per_atom": 0.47, "dimensions_of_bonding": 3, "is_polar": false, "nearest_neighbours_Å": {"Co–Co": 2.36, "Co–Sn": 2.6, "Mg–Co": 2.93}, "neighbours": {"Mg": "9 Co (6 at 2.93 and 3 at 3.00 Å), 4 Mg (1 at 2.96 and 3 at 3.15 Å) and 3 Sn at 2.98 Å", "Co": "4 Co (2 at 2.36 and 2 at 2.69 Å), 2 Sn at 2.60 Å and 6 Mg (4 at 2.93 and 2 at 3.00 Å) [icosahedron]", "Sn": "6 Co at 2.60 Å and 6 Mg at 2.98 Å [icosahedron]"}, "lowest_mixture_of_other_formulas": [{"formula": "Mg2Sn", "space_group": "Fm-3m", "share_of_atoms": 0.5, "formation_energy_eV_per_atom": -0.26, "structure_is_from": "the Materials Project"}, {"formula": "Co", "share_of_atoms": 0.5}], "energy_above_that_mixture_meV_per_atom": 118}, "structure": {"cell": {"a": 5.054, "c": 8.309}, "sites": [["Mg", "4f", "1/3", "2/3", 0.072], ["Co", "6h", 0.8223, 0.6446, 0.25], ["Sn", "2a", 0, 0, 0]], "relaxed_in": "r²SCAN", "before_relaxation": {"source": "a calculated one from the Alexandria database", "space_group": "P6_3/mmc", "cell": {"a": 5.107, "c": 8.123}, "sites": [["Mg", "4f", "1/3", "2/3", 0.0718], ["Co", "6h", 0.8193, 0.6386, 0.25], ["Sn", "2a", 0, 0, 0]]}}, "notes_on_the_results": {"notes": ["The magnetic order is undecided, since the lowest states are too close to rank with confidence."]}, "run_times": {"relaxation_and_ground_state": ["The learned potential PET-OMat, first guess at the structure, which DFT may not use (12 atoms): 15 s on 4 vCPUs (Intel Xeon).", "r²SCAN single point, 5 runs (12 atoms): from 11 s (75 k-points, spin-polarised) to 34 s (320 k-points, spin-polarised, light settings) on 4 vCPUs (Intel Xeon), summing to 1.7 min.", "r²SCAN single point, 12 runs (spin-polarised): from 5 s (12 atoms, 8×8×8 k-mesh, light settings) to 2.2 min (48 atoms, 128 k-points, light settings) on 16 vCPUs, summing to 7.4 min.", "r²SCAN relaxation, 3 runs (spin-polarised): from 17 s (12 atoms, 320 k-points, 6 steps) to 42 s (24 atoms, 108 k-points, 5 steps) on 16 vCPUs (Intel Xeon), summing to 93 s.", "r²SCAN single point with band energies (12 atoms, 600 k-points, bands at 125 k-points, spin-polarised): 33 s on 16 vCPUs (Intel Xeon).", "r²SCAN single point with density of states (12 atoms, 144 k-points, 1,152-point k-mesh for the density of states, spin-polarised): 19 s on 16 vCPUs (Intel Xeon).", "r²SCAN+SOC single point with density of states (12 atoms, 144 k-points, 1,152-point k-mesh for the density of states): 45 s on 16 vCPUs (Intel Xeon).", "Together these used 3.0 vCPU-hours."]}}